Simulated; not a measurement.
{"formula": "AgCdInSe3", "space_group": "Cm", "property": "surface energy and band edges", "of": {"face": "(1 0 0)", "terminations": ["AgSe, with InSe at 2.11 Å beneath it as cut", "CdSe, with InSe at 2.16 Å beneath it as cut"]}, "method": {"name": "r²SCAN+rVV10 on a slab", "program": "dft"}, "notes": ["The cut breaks 3.8 Ag–Se (2.65 Å) and 3.8 Cd–Se (2.61 Å) bonds per nm², for the two new faces together.", "The slab's two sides differ, so its energy and stress are their means, and any pair of numbers is in the order of the terminations.", "The slab is bare and stoichiometric. A learned potential (PET-OMat) chose its cut.", "The remaining notes are on the crystal's structure and ground state.", "r²SCAN+rVV10 puts Cu's and Ag's filled d levels too high, so such a compound's gap is typically 0.6 to 1.1 eV too narrow, and can close."], "caution": "Some of these results are doubtful; see the notes after them.", "structure": {"cell": {"a": 14.222, "b": 4.262, "c": 6.125, "beta": 115.62}, "sites": [["Ag", "2a", 0, 0, 0], ["Cd", "2a", 0.3344, 0, 0.3319], ["In", "2a", 0.6626, 0, 0.6458], ["Se", "2a", 0.1652, 0, 0.9042], ["Se", "2a", 0.4988, 0, 0.2459], ["Se", "2a", 0.831, 0, 0.5826]], "relaxed_in": "r²SCAN+rVV10", "starting_structure": "a calculated one, made by putting other elements into a structure from the Materials Project or the Crystallography Open Database and relaxing it with the learned potential PET-OMat", "slab": {"atoms": 18, "thickness_A": 19.2, "surface_cell": {"a": 4.26, "b": 6.13, "gamma": 90.0}}}, "values": {"mean_surface_energy_J_per_m2": null, "ionisation_energy_eV": null, "electron_affinity_eV": null}, "ground_state": {"method": "r²SCAN+rVV10", "program": "dft", "energy_above_hull_meV_per_atom": 14, "magnetic_order": "none"}, "notes_on_the_results": {"notes": ["As cut, the slab seems to have an electric field inside, from a polar cut or from charge that passes between its sides, and it wasn't relaxed. Another termination of this face needn't have one. Such a field tilts a slab's levels, and makes its energy depend on its thickness. So its figures are unreliable, and none is given as a value."], "on_the_method": {"known_error": "None applies, since it gives no value."}}, "run_times": {"this_property": ["The learned potential PET-OMat, first guess at the structure, which DFT may not use (6 atoms): 8 s on 4 vCPUs (AMD EPYC).", "The learned potential PET-OMat, screening and relaxations of candidate slabs, 5 runs (at most 128 atoms): from 29 s (1 face) to 3.1 min (15 faces) on 16 vCPUs, summing to 6.4 min.", "r²SCAN+rVV10 relaxation in a fixed cell, 2 runs (8 k-points, cell with vacuum, 5 steps): 32 s (30 atoms) and 82 s (48 atoms) on 16 vCPUs (AMD EPYC).", "r²SCAN+rVV10 single point, 27 runs: from 16 s (18 atoms, 35 k-points, cell with vacuum) to 4.8 min (72 atoms, 36 k-points, cell with vacuum) on 16 vCPUs, summing to 42 min.", "r²SCAN+rVV10 single point, 5 runs (6 atoms): from 22 s (196 k-points) to 38 s (210 k-points) on 4 vCPUs, summing to 2.5 min.", "r²SCAN+rVV10 single point with band energies (48 atoms, 15 k-points, bands at 17 k-points, cell with vacuum): 2.5 min on 16 vCPUs (AMD EPYC).", "r²SCAN+rVV10 single point with band energies (6 atoms, 135 k-points, bands at 1 k-point): 18 s on 4 vCPUs (AMD EPYC).", "HSE06 single point with band energies, 2 runs (6 atoms, 135 k-points): 25 s (bands at 1 k-point) and 30 s (bands at 5 k-points) on 16 vCPUs (AMD EPYC).", "HSE06 single point, 2 runs: 67 s (6 atoms, 135 k-points) and 16 min (30 atoms, 6 k-points, cell with vacuum) on 16 vCPUs (AMD EPYC).", "Together these used 19 vCPU-hours.", "These runs were for 8 cuts of its faces together."]}}